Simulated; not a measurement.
{"formula": "Mn3SiO4F2", "space_group": "Pnma", "property": "band gap and magnetic moments under pressure", "method": {"name": "r²SCAN+U (U = 1.7 eV on Mn), from cells of slightly less and more volume with the shape and atoms relaxed, at 0 K", "program": "dft", "known_error": "In our tests of r²SCAN on nine mostly stiff crystals without moments, the gap's dE/d ln V was on average 1.0 eV from the measured one and its dE/dP 7 meV per GPa, though a soft crystal's error per GPa can be many times that, and those tests say nothing of a magnet's slopes."}, "notes": ["The remaining notes are on the crystal's structure and ground state.", "In our tests on oxides of divalent Mn or Ni, the gap in r²SCAN with a U was mostly too narrow, by up to 1.8 eV.", "r²SCAN+U can choose the wrong magnetic order, or give one to a crystal that really has none."], "caution": "Some of these results are doubtful; see the notes after them.", "structure": {"cell": {"a": 10.789, "b": 9.195, "c": 4.87}, "sites": [["Mn", "4c", 0.088, 0.25, 0.0062], ["Mn", "8d", 0.1375, 0.5695, 0.486], ["Si", "4c", 0.2787, 0.25, 0.4218], ["O", "4c", 0.2767, 0.25, 0.754], ["O", "4c", 0.4178, 0.25, 0.2849], ["O", "8d", 0.2091, 0.1096, 0.2794], ["F", "8d", 0.0323, 0.0831, 0.7326]], "relaxed_in": "r²SCAN+U (U = 1.7 eV on Mn)", "starting_structure": "a calculated one from the Materials Project"}, "values": {"gap_slope_with_pressure_meV_per_GPa": 3.1, "gap_slope_with_log_volume_eV": -0.36, "least_direct_gap_slope_with_log_volume_eV": -0.36, "log_moment_slope_with_log_volume": 0.07, "hydrostatic_bulk_modulus_GPa": 117}, "ground_state": {"method": "r²SCAN+U", "program": "dft", "energy_above_hull_meV_per_atom": 0, "band_gap_eV": 3.03, "magnetic_order": "antiferromagnetic"}, "notes_on_the_results": {"notes": ["With 2% less and more volume (steps of 0.02 in ln V), and the shape and atoms relaxed, in the same magnetic order, the pressure changes by +2.43 and −2.23 GPa, which is a bulk modulus of 117 GPa. Each 1% of volume changes a by 0.38%, b by 0.33% and c by 0.29%.", "The r²SCAN+U gap changes by +7 meV when squeezed and by −8 meV when stretched, so dE/d ln V is −0.36 eV and dE/dP is 3.1 meV per GPa.", "The gap stays direct, so the least direct gap has nearly the same slope.", "The integral of the spin density's size, which is 1.46 μB per atom, changes by −0.13% when squeezed and by +0.13% when stretched, so d ln m/d ln V is 0.07.", "A slope of under 1 eV in the volume is within the method's error, so even its sign is unsure."]}, "run_times": {"this_property": ["r²SCAN+U relaxation in a fixed cell, 6 runs (40 atoms, 84 k-points, spin-polarised): from 74 s (2 steps) to 2.4 min (5 steps) on 16 vCPUs (AMD EPYC), summing to 11 min.", "r²SCAN+U single point with band energies, 3 runs (40 atoms, 84 k-points, bands at 27 k-points, spin-polarised): 52 to 55 s each on 16 vCPUs (AMD EPYC), summing to 2.7 min.", "Together these used 3.5 vCPU-hours."]}}